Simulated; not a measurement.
{"material": "amorphous SiO₂/largely crystalline HfO₂ with an oxide layer of 50% Nd and 50% Sc", "family": "dipole layers between amorphous silica and largely crystalline hafnia", "design": {"dopant": "Sc", "codopant": "Nd", "share": 50}, "added_cations_1e14_per_cm2": {"Nd": 3.63, "Sc": 3.63}, "method": "Learned potentials made this structure. NEP89 quenched the two films, and PET-MAD relaxed them, and then, with every mass set to 25 u, melted the middle of the stack at 5000 K, held it at 3200 K for 4.5 ps, cooled it to 1400 K in 9 ps and then to 100 K, and relaxed it. r²SCAN in our DFT code at 500 eV (PAW, Γ point, dipole correction) then relaxed it for up to 12 steps, towards 0.12 eV/Å. Atoms tagged 0 stayed where the potentials put them, and those tagged 2 moved as one body. The undoped stacks' and crystalline oxides' values were calculated beforehand in our DFT code, with the same PAW files. A threshold shift is the vacuum step of a blank, which is the same stack with a layer of HfO₂, less this stack's. The learned potential is poor for open 4f shells, so it melted La in place of Nd, and only the DFT relaxation tells the two apart. There Nd is trivalent, with its 4f electrons held in the core, so their levels are left out of the gap.", "check_against_measurements": "This method missed its check: for six elements, differences between mean shifts were 0.32 V off, where 0.25 was allowed and predicting no change gives 0.44. That supports a large change's direction, and not its size. The other quantities are unchecked. No measured shift was compared for Nd. Measured with Sc alone, in other stacks: −0.05 V for a whole film of its oxide, with fixed charge taken out (Adachi et al., ECS Transactions 11(4), 157, 2007).", "limits": "There is no silicon channel, gate metal or fixed charge, and the layer was put at the interface by hand. The potentials have no explicit long-range electrostatics. PET-MAD's energies favour large dipoles more than r²SCAN's do, so it probably exaggerates differences between layers. The slab's free faces can set its gap. The melt's height is fixed by an assumed volume for each oxide, which the added thickness mostly repeats.", "note": "This is one small glass. Its step scatters from glass to glass by 0.6 to 1.2 V, depending on the layer, so only the mean of many is a prediction. A state's shares are as our DFT code divides it among the atoms, and another division would give other shares.", "caution": "Some of these results are doubtful; see the notes after them.", "zero_of_the_shifts": "The blank only adds HfO₂ to HfO₂, which should shift nothing, yet its vacuum step lies 0.26 ± 0.05 V from that of the stack with no layer, for an unknown cause. So the zero of these shifts is unsure by about that much, and those from the blank were mostly more negative than the measured ones.", "threshold_shift_of_all_cells_V": {"mean": -0.433, "standard_error": 0.063, "cells": 128, "mean_from_the_stack_with_no_layer": -0.168}, "r2SCAN": {"vacuum_step_hafnia_less_silica_eV": -1.478, "slab_gap_eV": 3.91, "highest_filled_state_shares": {"O": 0.94, "Si": 0.0, "Hf": 0.04, "Nd": 0.01, "Sc": 0.0}, "lowest_empty_state_shares": {"O": 0.39, "Si": 0.0, "Hf": 0.61, "Nd": 0.0, "Sc": 0.0}, "threshold_shift_V": -0.218, "largest_force_left_eV_per_angstrom": 0.093, "dopants": {"Nd": {"effective_coordination_number": 6.11, "oxygen_bond_angstrom": 2.417, "share_of_its_oxygens_on_Si": 0.64, "share_of_its_oxygens_on_Hf": 0.5}, "Sc": {"effective_coordination_number": 4.53, "oxygen_bond_angstrom": 2.048, "share_of_its_oxygens_on_Si": 0.42, "share_of_its_oxygens_on_Hf": 0.58}}, "Si_O_Si_bridges": 39, "oxygens_on_one_Si": 18, "O_O_bonds": 0}, "structure_from_the_learned_potentials": {"cell_angstrom": [10.5, 10.5, 29.0], "elements": "O O O O O Si Si O O O O O O O Si O O Si O O O Si Si Si Si O O Si O O O Si O Si O O O O O O O Si O O O Si O Si O O Si Si O O Si O Si O O Si Si O O O Si O Si O O Si O Si O O O O Hf Hf O Hf Hf O O O O O O O O Hf O O Hf Hf O Hf O Hf Hf O O O Hf O Hf Hf O Hf O Hf O O O O Hf O Hf Hf O Hf O Hf O Hf O O O O O O O O O O O O O O O Hf Hf Hf O O Nd Nd O Sc O O O O Nd Sc O Nd Sc O O O Sc O O O", "tags": "00010000110000011110000101110100111110010010011010111110110100111001111021121221221111122221212221111121122211212212122211121112221211222121211211111111111111111111", "positions_angstrom": [[8.595, 2.858, 5.2], [7.49, 2.323, 7.511], [4.572, 2.184, 7.795], [2.869, 2.509, 15.562], [8.938, 7.068, 8.452], [7.246, 3.088, 6.102], [4.482, 1.883, 6.206], [7.182, 4.684, 6.384], [4.179, 3.907, 12.206], [4.011, 8.267, 10.193], [0.291, 10.341, 7.865], [3.583, 8.041, 5.748], [9.866, 8.601, 6.159], [5.073, 6.066, 6.313], [10.054, 2.414, 5.802], [8.768, 8.327, 12.347], [4.297, 6.519, 12.099], [4.243, 1.892, 9.394], [4.441, 0.287, 9.616], [5.875, 2.416, 5.522], [7.478, 7.368, 6.35], [3.532, 6.531, 6.352], [8.811, 2.454, 8.432], [6.857, 6.979, 14.904], [6.568, 6.095, 6.887], [8.5, 4.204, 9.012], [1.342, 4.537, 14.736], [1.505, 2.932, 14.812], [2.935, 6.519, 7.873], [3.387, 5.078, 10.009], [10.207, 0.818, 5.465], [3.209, 9.513, 6.336], [7.225, 6.385, 13.342], [0.006, 0.884, 16.078], [0.983, 7.788, 11.554], [1.976, 5.342, 12.302], [9.108, 1.241, 9.444], [2.65, 5.409, 5.539], [6.499, 6.269, 8.508], [2.762, 2.289, 9.915], [4.184, 0.282, 5.961], [2.167, 3.931, 6.08], [0.927, 5.592, 9.496], [8.343, 9.506, 7.977], [10.048, 2.59, 7.413], [8.021, 5.816, 9.161], [5.035, 1.599, 13.035], [9.527, 10.202, 8.875], [8.124, 6.19, 10.835], [0.786, 3.398, 5.376], [1.28, 5.808, 13.764], [3.507, 5.221, 11.615], [9.967, 9.438, 10.181], [5.387, 2.527, 10.377], [0.812, 9.302, 11.123], [2.064, 4.099, 7.714], [3.402, 9.575, 9.492], [7.815, 8.283, 15.026], [1.741, 9.798, 5.741], [7.566, 7.389, 12.008], [8.673, 8.107, 7.183], [3.147, 9.31, 7.938], [1.998, 9.976, 10.218], [9.054, 0.455, 15.45], [4.592, 8.068, 11.699], [3.262, 2.797, 5.675], [2.335, 5.307, 8.785], [3.974, 9.091, 12.742], [6.866, 3.325, 12.421], [5.372, 2.803, 11.997], [0.694, 10.303, 12.394], [0.245, 10.005, 6.275], [4.022, 2.656, 23.733], [2.688, 3.809, 18.646], [7.307, 6.005, 16.156], [1.581, 2.655, 23.794], [9.416, 1.056, 19.59], [2.73, 4.404, 23.368], [9.23, 7.904, 21.779], [3.416, 7.345, 15.924], [0.142, 6.154, 22.269], [9.271, 9.659, 23.729], [5.411, 6.292, 20.071], [2.861, 5.574, 16.709], [2.851, 6.05, 19.929], [7.864, 2.915, 17.049], [5.235, 4.816, 17.95], [9.27, 2.658, 23.732], [6.829, 2.656, 23.786], [2.729, 0.904, 23.367], [6.51, 0.907, 21.968], [7.97, 5.374, 18.586], [7.976, 4.406, 23.36], [1.528, 5.531, 18.424], [1.581, 9.652, 23.792], [0.144, 2.656, 22.263], [9.233, 0.912, 21.776], [3.812, 0.645, 19.77], [6.558, 2.029, 18.397], [7.976, 2.676, 19.738], [1.086, 10.448, 15.329], [5.391, 2.449, 16.816], [2.73, 7.903, 23.369], [9.858, 8.641, 16.872], [8.704, 4.527, 16.515], [5.392, 6.156, 22.259], [6.506, 4.407, 21.969], [7.977, 7.905, 23.361], [3.523, 9.335, 15.95], [4.192, 4.493, 19.676], [3.982, 0.907, 21.782], [6.844, 8.378, 17.745], [6.83, 6.157, 23.785], [4.023, 9.659, 23.739], [6.358, 6.489, 18.248], [3.981, 7.91, 21.782], [3.48, 7.939, 19.626], [7.979, 0.907, 23.359], [1.258, 0.905, 21.978], [0.145, 9.654, 22.262], [0.153, 5.813, 20.037], [9.32, 4.344, 19.685], [0.032, 2.678, 20.098], [5.392, 2.656, 22.26], [5.265, 7.223, 15.162], [9.986, 4.017, 11.648], [6.395, 10.484, 15.909], [1.256, 4.407, 21.982], [1.583, 6.154, 23.8], [4.026, 6.156, 23.736], [1.811, 7.555, 18.144], [6.831, 9.657, 23.787], [4.441, 7.641, 17.87], [5.299, 4.17, 14.873], [9.227, 4.412, 21.777], [3.979, 4.41, 21.779], [9.271, 6.155, 23.741], [5.058, 2.584, 20.005], [1.258, 7.9, 21.98], [8.098, 9.584, 16.703], [5.392, 9.657, 22.263], [4.159, 3.904, 16.334], [8.581, 3.946, 14.626], [6.508, 7.907, 21.97], [10.176, 8.713, 14.123], [0.952, 2.188, 11.213], [10.321, 9.809, 20.037], [5.16, 9.552, 17.079], [0.024, 0.719, 17.736], [1.932, 7.111, 14.492], [2.488, 9.774, 19.271], [4.868, 9.536, 20.21], [3.167, 0.282, 14.002], [8.417, 4.508, 12.78], [10.246, 6.156, 13.378], [6.687, 2.215, 14.839], [0.643, 9.218, 18.295], [1.615, 2.246, 13.357], [6.228, 8.112, 11.538], [0.237, 2.46, 15.719], [0.126, 5.996, 11.183], [5.006, 0.606, 18.276], [7.848, 0.427, 18.388], [10.322, 4.571, 17.742]]}, "structure_after_r2SCAN": {"cell_angstrom": [10.5, 10.5, 29.0], "elements": "O O O O O Si Si O O O O O O O Si O O Si O O O Si Si Si Si O O Si O O O Si O Si O O O O O O O Si O O O Si O Si O O Si Si O O Si O Si O O Si Si O O O Si O Si O O Si O Si O O O O Hf Hf O Hf Hf O O O O O O O O Hf O O Hf Hf O Hf O Hf Hf O O O Hf O Hf Hf O Hf O Hf O O O O Hf O Hf Hf O Hf O Hf O Hf O O O O O O O O O O O O O O O Hf Hf Hf O O Nd Nd O Sc O O O O Nd Sc O Nd Sc O O O Sc O O O", "tags": "00010000110000011110000101110100111110010010011010111110110100111001111021121221221111122221212221111121122211212212122211121112221211222121211211111111111111111111", "positions_angstrom": [[8.595, 2.858, 5.2], [7.49, 2.323, 7.511], [4.572, 2.184, 7.795], [3.38, 2.294, 15.36], [8.938, 7.068, 8.452], [7.246, 3.088, 6.102], [4.482, 1.883, 6.206], [7.182, 4.684, 6.384], [4.563, 3.846, 12.141], [4.234, 8.245, 10.121], [0.291, 10.341, 7.865], [3.583, 8.041, 5.748], [9.866, 8.601, 6.159], [5.073, 6.066, 6.313], [10.054, 2.414, 5.802], [9.228, 7.723, 12.021], [4.624, 6.393, 11.89], [4.326, 1.843, 9.379], [4.565, 0.242, 9.562], [5.875, 2.416, 5.522], [7.478, 7.368, 6.35], [3.532, 6.531, 6.352], [8.811, 2.454, 8.432], [7.407, 6.655, 14.764], [6.568, 6.095, 6.887], [8.542, 4.146, 8.938], [1.676, 4.284, 14.65], [2.006, 2.699, 14.627], [2.935, 6.519, 7.873], [3.472, 4.96, 9.917], [10.207, 0.818, 5.465], [3.209, 9.513, 6.336], [7.498, 6.105, 13.178], [0.597, 0.539, 15.796], [1.253, 7.893, 11.669], [2.302, 5.231, 12.246], [9.115, 1.224, 9.443], [2.65, 5.409, 5.539], [6.499, 6.269, 8.508], [2.874, 2.237, 9.943], [4.184, 0.282, 5.961], [2.167, 3.931, 6.08], [0.997, 5.75, 9.528], [8.343, 9.506, 7.977], [10.048, 2.59, 7.413], [8.044, 5.745, 9.077], [5.39, 1.43, 12.95], [9.527, 10.202, 8.875], [8.058, 5.907, 10.722], [0.786, 3.398, 5.376], [1.683, 5.602, 13.73], [3.783, 5.088, 11.495], [10.07, 9.32, 10.07], [5.546, 2.429, 10.289], [0.887, 9.325, 11.051], [2.064, 4.099, 7.714], [3.527, 9.536, 9.472], [8.465, 7.888, 14.774], [1.741, 9.798, 5.741], [7.782, 7.121, 11.86], [8.673, 8.107, 7.183], [3.147, 9.31, 7.938], [2.142, 9.952, 10.232], [9.666, 0.069, 15.176], [4.876, 7.967, 11.59], [3.262, 2.797, 5.675], [2.335, 5.307, 8.785], [4.278, 8.935, 12.69], [7.247, 2.963, 12.171], [5.664, 2.647, 11.905], [0.537, 10.364, 12.228], [0.245, 10.005, 6.275], [4.822, 2.116, 23.408], [3.404, 3.314, 18.346], [7.97, 5.575, 15.876], [2.381, 2.115, 23.468], [10.13, 0.565, 19.291], [3.53, 3.865, 23.043], [10.03, 7.364, 21.454], [3.852, 7.023, 15.89], [0.942, 5.614, 21.944], [10.071, 9.12, 23.404], [6.179, 5.737, 19.78], [3.589, 5.095, 16.393], [3.591, 5.569, 19.566], [8.477, 2.49, 16.663], [5.99, 4.289, 17.652], [10.07, 2.119, 23.407], [7.629, 2.117, 23.461], [3.529, 0.365, 23.042], [7.31, 0.367, 21.643], [8.708, 4.903, 18.275], [8.776, 3.866, 23.035], [2.254, 5.006, 18.094], [2.38, 9.113, 23.467], [0.943, 2.116, 21.938], [10.033, 0.373, 21.45], [4.603, 0.122, 19.443], [7.241, 1.554, 18.021], [8.707, 2.203, 19.361], [1.693, 10.157, 15.019], [5.982, 1.904, 16.436], [3.529, 7.364, 23.044], [10.582, 8.286, 16.514], [9.405, 4.062, 16.148], [6.191, 5.617, 21.934], [7.306, 3.867, 21.644], [8.777, 7.366, 23.036], [4.07, 9.032, 15.875], [4.924, 3.991, 19.362], [4.782, 0.367, 21.456], [7.589, 7.895, 17.469], [7.63, 5.617, 23.46], [4.823, 9.119, 23.414], [7.097, 6.002, 17.949], [4.781, 7.371, 21.457], [4.23, 7.468, 19.393], [8.779, 0.367, 23.034], [2.058, 0.366, 21.652], [0.945, 9.114, 21.937], [0.925, 5.295, 19.728], [10.056, 3.842, 19.349], [0.77, 2.16, 19.785], [6.192, 2.116, 21.935], [5.877, 7.035, 15.175], [10.259, 4.018, 11.519], [7.097, 10.063, 15.61], [2.056, 3.867, 21.657], [2.382, 5.614, 23.475], [4.825, 5.617, 23.411], [2.525, 7.077, 17.647], [7.63, 9.118, 23.462], [5.163, 7.172, 17.677], [6.07, 3.794, 14.596], [10.027, 3.873, 21.452], [4.778, 3.871, 21.454], [10.071, 5.616, 23.415], [5.803, 2.063, 19.666], [2.058, 7.361, 21.655], [8.777, 9.162, 16.461], [6.191, 9.118, 21.938], [4.903, 3.496, 16.021], [9.103, 3.492, 14.279], [7.307, 7.368, 21.645], [10.685, 8.468, 13.88], [1.081, 2.083, 11.228], [11.08, 9.307, 19.668], [5.881, 9.008, 16.698], [0.704, 0.315, 17.435], [2.41, 6.856, 14.454], [3.241, 9.258, 18.994], [5.642, 9.01, 19.906], [3.784, 0.101, 14.055], [8.626, 4.277, 12.561], [10.662, 6.04, 13.447], [7.342, 1.8, 14.517], [1.41, 8.815, 17.915], [2.139, 2.037, 13.178], [6.533, 8.059, 11.528], [0.741, 2.136, 15.501], [0.258, 6.132, 11.264], [5.792, 0.057, 17.963], [8.554, -0.029, 18.096], [11.024, 4.074, 17.444]]}, "notes_on_the_results": {"known_limit": "Where our DFT code holds a lanthanide's 4f shell in the core, it uses pslibrary's PAW files with an added f projector. That projector was set by agreement with VASP, so a repeat in VASP isn't wholly independent. "}, "run_times": ["melt and quench of 2 cells with the learned potential PET-MAD, 64 runs (164 atoms): 2,202 to 6,378 s each on 4 vCPUs (AMD EPYC, Intel Xeon).", "r²SCAN relaxation in our DFT code, 128 runs (164 atoms): 132 to 704 s each on 16 vCPUs (AMD EPYC, Intel Xeon).", "HSE06 single point in our DFT code, 4 runs (164 atoms): 435 to 778 s each on 16 vCPUs (AMD EPYC)."]}